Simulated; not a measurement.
{"formula": "CdS", "space_group": "F-43m", "property": "point defect", "of": {"defect": "interstitial Cd"}, "method": {"name": "DD-RSH-CAM supercell at one k-point, with the atoms relaxed from where r²SCAN left them after a search in PBEsol, and corrected for its size, with r²SCAN's changes of energy in a larger supercell of 128 atoms", "program": "VASP 6.6.1, with our DFT code for the band gap and the permittivities, and pydefect 0.10.1 for the correction", "known_error": "This sort of defect wasn't checked systematically, but donors' levels deeper than 0.1 eV were 0.4 eV from measured ones on average, and anion vacancies' 0.2 eV; those tests had no larger supercell and no relaxation in the hybrid."}, "notes": ["Charges from +2 to 0 were calculated, in a supercell of 54 atoms whose images lie 12.5 Å apart. There, at one mean-value k-point, away from Γ, VASP relaxed eight defect structures with PBEsol, and then, with r²SCAN, the best at each charge that the defect held. A relaxation stops, often at its first step in the second functional, once it is predicted to gain under 4 meV more in the first or 8 meV in the second, and that gain is counted. One that runs out of steps may have up to 50 meV left. The size correction (after Kumagai and Oba) uses a static permittivity of 9.1.", "Only the nearest neighbours are listed, so longer bonds may be left out.", "A shallow level's depth isn't the hybrid's own, since the model takes its mass and permittivity from the study in r²SCAN.", "The remaining notes are on the crystal's structure and ground state.", "The gap in r²SCAN is typically 20 to 30% too narrow, by our tests."], "caution": "Some of these results are doubtful; see the notes after them.", "values": {"host_band_gap_eV": 2.68, "stable_charges": [2, 1, 0], "further_charges_may_be_stable": true, "transition_levels": [{"charges": "+2/+1", "above_valence_band_eV": 2.57, "below_conduction_band_eV": 0.11, "kind": "shallow donor"}, {"charges": "+1/0", "above_valence_band_eV": 2.66, "below_conduction_band_eV": 0.03, "kind": "shallow donor"}]}, "structure": {"cell": {"a": 5.878}, "sites": [["Cd", "4a", 0, 0, 0], ["S", "4c", 0.25, 0.25, 0.25]], "relaxed_in": "r²SCAN", "starting_structure": "a measured one from the Crystallography Open Database"}, "ground_state": {"method": "r²SCAN", "program": "our DFT code", "energy_above_hull_meV_per_atom": 0, "magnetic_order": "none"}, "notes_on_the_results": {"notes": ["VASP then relaxed the perfect cell and four of the defect's structures in DD-RSH-CAM, on the same lattice. The perfect cell's atoms hardly moved. The valence-band top is the perfect cell's highest level, moved by r²SCAN's step from its k-point to the true top, and the gap of 2.7 eV is DD-RSH-CAM's by our DFT code. DD-RSH-CAM's share of exact exchange falls from 100% at short range to 18% at long range, which is the inverse of the crystal's electronic permittivity, and is half way between at 0.4 Å.", "With r²SCAN, VASP also relaxed the states that are stable or nearly so in a larger supercell, of 128 atoms whose images lie 16.6 Å apart, and corrected them likewise. That changed their energies by −0.05 eV at +2, −0.07 eV at +1 and −0.14 eV at 0. DD-RSH-CAM wasn't run in that cell, and its energies at those charges are given the same changes.", "As the Fermi level rises through the gap, the defect's charge goes from +2 to +1, then 0. (+2/+1) is shallow: no deeper state of its electron was found, and a hydrogen-like model with a calculated band mass of 0.17 free-electron masses binds it by roughly 0.11 eV. (+1/0) is shallow: no deeper state of its electron was found, and a hydrogen-like model with a calculated band mass of 0.17 free-electron masses binds it by roughly 0.027 eV. No negative state was found to be stable in the gap.", "Counting from the valence-band top, the study from r²SCAN's energies, in HSE06's gap of 2.1 eV, has (+2/+1) shallow, about 0.11 eV from the conduction-band bottom by a hydrogen-like model; (+1/0) shallow, about 0.027 eV from the conduction-band bottom by a hydrogen-like model.", "At a charge of +2, it has 4 S at 2.52 Å.", "At a charge of 0 it can rearrange, but the best such structure that was found misses being stable by 0.34 eV where it comes nearest: it has 4 Cd at 2.78 Å and 6 S at 2.83 to 3.17 Å.", "The defect's own relaxation in DD-RSH-CAM gained 0.01 eV at +2, 0.00 eV at +1 and 0.01 eV at 0.", "No run was made at a negative charge, since the search stops where PBEsol shows no level of the defect's own for more electrons, so such a state isn't ruled out.", "These further numbers aren't settled. Another state at a charge of +1 isn't counted, since a carrier has a wide orbital, which in so small a cell gains too much by exchange with itself. If it is counted, then by DD-RSH-CAM's own states, at +2, +1 and 0, (+2/+1) lies 0.05 eV below the conduction-band bottom. The energy of so spread an electron depends on the cell. At its one k-point, the perfect crystal's lowest empty level lies 1.03 eV above the conduction-band bottom, and the electron gains up to 0.29 eV by exchange with itself.", "Another form of this crystal is 3 meV per atom lower, so this one may be unstable to a distortion that this supercell can't hold."]}, "run_times": {"this_property": ["Our DFT code, r²SCAN DFPT permittivity and Born charges with their ground state (2 atoms, 7×7×7 k-mesh, 9×9×9 k-mesh for the density and further k-points of its own for the field's response): 16 s on 4 vCPUs (AMD EPYC).", "Our DFT code, RPA@r²SCAN dielectric matrix at one q-point with its ground state (2 atoms, 2×2×2 k-mesh, 456 empty bands, 150 eV screening cutoff): 3 s on 4 vCPUs (AMD EPYC).", "Our DFT code, DD-RSH-CAM single point (2 atoms, 6×6×6 k-mesh): 5 s on 16 vCPUs (AMD EPYC).", "Our DFT code, r²SCAN single point (2 atoms, 6×6×6 k-mesh): 3 s on 4 vCPUs (AMD EPYC).", "Our DFT code, HSE06 single point (2 atoms, 6×6×6 k-mesh): 4 s on 16 vCPUs (AMD EPYC).", "Our DFT code, r²SCAN single point with band energies (2 atoms, 7×7×7 k-mesh, bands at 4 k-points): 4 s on 4 vCPUs (AMD EPYC).", "Our DFT code, r²SCAN DFPT Γ-point phonons, permittivity and Born charges with their ground state (2 atoms, 7×7×7 k-mesh, 9×9×9 k-mesh for the density and further k-points of its own for the field's response): 11 s on 4 vCPUs (AMD EPYC).", "pydefect, finite-size charge corrections, 12 runs: 2 to 3 s each on 4 vCPUs (AMD EPYC), summing to 30 s.", "Its runs, timed or not, include those on the perfect crystal, and the semilocal search for the defect's structures."]}}